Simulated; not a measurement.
{"title": "an adsorbed MoOF₂ taking F from the terrace, and leaving as MoOF₃, on Mo(110) with 9 F on the cell's terrace", "sort": "a metal adatom's uptake of a ligand, and its desorption", "process": "chemical etching, by neutral molecules or atoms in a vacuum, with no ions, light or solvent", "equation": "*MoOF₂ + *F → MoOF₃(g)", "notation": "A star marks an atom or group that is bound to the metal, and (g) one molecule in the gas. The adatom is written with every ligand that touches it, whether or not that also touches the terrace.", "surface": "Mo(110), with one Mo adatom as *MoOF₂, and 9 further F on the terrace in each cell (8.0 per nm²). A learned potential relaxed 240 arrangements, and DFT 3 of the lowest that have just those ligands on the adatom, a further F near it and a whole terrace. The lowest that kept those ligands and the terrace in DFT began the search for paths. But the energies count from a form that r²SCAN+rVV10 puts about 0.05 eV lower. It came from a later check, which compared the minima that DFT had already met with any new ones that a learned potential proposed and DFT relaxed, with the further F at any distance. Another may be lower still.", "series": [{"series": "A metal's adatom takes a ligand from the terrace and desorbs (the element that it takes: F; the atoms of that element that it already has: 2; its other ligands, which are O atoms: 1; the atoms of that element on the cell's terrace: 9)", "what_changes": "the metal and its face", "here": "Mo on Mo(110)"}, {"series": "A metal's adatom takes a ligand from the terrace and desorbs (the metal and its face: Mo on Mo(110); the element that it takes: F; its other ligands, which are O atoms: 1; the atoms of that element on the cell's terrace: 9)", "what_changes": "the atoms of that element that it already has", "here": 2}, {"series": "A metal's adatom takes a ligand from the terrace and desorbs (the metal and its face: Mo on Mo(110); the element that it takes: F; the atoms of that element that it already has: 2; its other ligands, which are O atoms: 1)", "what_changes": "the atoms of that element on the cell's terrace", "here": 9}], "method": {"slab": "The slab was cut from the bulk crystal, with 4 atomic layers. The lowest 2 are held at the bulk's places. For this record DFT relaxed all but the 32 held atoms of the slab's 77 (Mo₆₅OF₁₁), in a periodic cell of 10.89 by 10.89 Å at 109° (1.12 nm²) that is 22.5 Å high.", "dft": "Plane-wave PAW DFT, with a cutoff of 570 eV (around which the plane waves fade out), a 3×3 mesh of k-points centred on Γ, Gaussian smearing of 0.2 eV and a dipole correction. Each gas is one molecule in a box, at the same cutoff. Structures were converged on r²SCAN+rVV10's own forces, to 0.03 eV/Å unless a doubt says otherwise, by our optimiser, in which a learned potential only chooses the next point. Each energy is then a single point with a search for lower electronic states, magnetic ones included. The values in rev-vdW-DF2 and RPBE are such single points on r²SCAN+rVV10's structures, and not those methods' own minima or saddles. RPBE has no dispersion term, so can put a state that dispersion binds, as it does a large adsorbed molecule, far too high.", "search": "Paths were searched with the potential PET-MAD (PET-MAD-S 1.6, learned from r²SCAN without spin), with D3(BJ) added. From 8 choices of reacting atoms it relaxed 387 poses with the bonds half made, tried to climb from 35 of them to saddles, and drove the bonds from 40 other starts, and found 62 paths, repeats included. The choices were of these sorts: with F pulled along the terrace; with F pulled off the terrace. 8 of the lowest paths were then tried in DFT. The record gives the lowest, preferring those without side reactions. Each saddle has a negative curvature in DFT, and was followed down on both sides. A lower path, or another reaction altogether, may exist. Beside those counts, a second search from 59 new starts, with another learned potential, offered DFT three further paths. A further search with the first potential set a terrace's F down all around the group, and pulled it in from 8 places where it came to rest. That gave no path, or none that looked clearly better, for DFT to follow. Lastly, a learned potential tried 238 hops, turns and uptakes, in search of a lower route, with any minima that the terrace's symmetry or an exchange of like atoms relates taken as one. That gave none.", "zero_point_terms": "They are harmonic, from the vibrations of 8 atoms at and around the reacting bonds, with all the others held.", "warnings": "The optimiser's points go through the program's interface for dynamics, which can warn of a trajectory's energy whenever the search jumps to an unrelated structure. A real change of electronic state at a given structure shows against its single point, and is then listed as a doubt."}, "known_errors": ["This sort of step hasn't been checked against measurements. In a related check of 14 measured bonds of H, O, Cl and I atoms to metals, r²SCAN+rVV10 overbound by a mean 12% (28% in the four with a halogen), where RPBE erred by 5%.", "In 25 such steps whose site and path were searched again, from other seeds and harder, the barrier moved by a mean 0.09 eV (16%). It fell by 0.1 to 0.2 eV in four, and rose by 0.1 to 0.5 eV in six. ", "Energies are electronic ones, extrapolated to no smearing, with no zero-point, thermal or entropy terms and no spin–orbit coupling. They hold for this slab and coverage, and the slab's size wasn't varied for this case.", "The adatom stands for one that a step edge, an ion or earlier etching has supplied, and the cost of making it isn't included. Real metals often etch through a thicker reacted layer, or as dimers and trimers, which weren't calculated."], "doubts": ["The leaving molecule has an open shell, for which semilocal DFT without spin–orbit coupling is less sure. That bears only on the energies to the gas.", "Some of these results are doubtful; see the notes after them."], "reacting_bonds": {"mechanism_searched": "The adatom binds one more F, which may also stay bound to the terrace. The path ends at the adsorbed MoOF₃, if that has a minimum, and the desorption is then given only as an energy.", "bonds_to_form": ["Mo65–F69"], "bonds_free_to_break_or_stay": ["Mo56–F69", "Mo60–F69"]}, "outcome": "One saddle was found on the path. The step's largest rise is from the surface before the step to the products apart. At the path's end the new ligand is on 1 terrace atom.", "values": [{"quantity": "barrier", "definition": "The energy of the saddle less that of the surface before the step.", "eV": {"r²SCAN+rVV10": 0.54, "rev-vdW-DF2": 0.5, "RPBE": 0.53}, "agreement": "The slab's 2 methods with dispersion span 0.04 eV, or 7% of r²SCAN+rVV10's value.", "zero_point_term_to_add_eV": {"r²SCAN+rVV10": -0.02}}, {"quantity": "reverse barrier", "definition": "The energy of the saddle less that of the path's end.", "eV": {"r²SCAN+rVV10": 0.18, "rev-vdW-DF2": 0.2, "RPBE": 0.17}, "agreement": "The slab's 2 methods with dispersion span 0.02 eV, or 11% of r²SCAN+rVV10's value.", "zero_point_term_to_add_eV": {"r²SCAN+rVV10": -0.02}}, {"quantity": "largest rise", "definition": "Each method's own largest rise from one state to a later one, between the reactants and the products, among the states that it calculated. In r²SCAN+rVV10 it's from the surface before the step to the products apart.", "eV": {"r²SCAN+rVV10": 4.23, "rev-vdW-DF2": 3.66, "RPBE": 1.91}, "agreement": "The slab's 2 methods with dispersion span 0.57 eV, or 13% of r²SCAN+rVV10's value.", "zero_point_term_to_add_eV": {"r²SCAN+rVV10": -0.03}}, {"quantity": "reaction energy", "definition": "The energy of the products apart less that of the surface before the step. It's negative where the step releases energy. The surface after is the lowest of 3 relaxed forms.", "eV": {"r²SCAN+rVV10": 4.23, "rev-vdW-DF2": 3.66, "RPBE": 1.91}, "agreement": "The slab's 2 methods with dispersion agree on the sign, and span 0.57 eV, or 13% of r²SCAN+rVV10's value. RPBE, without dispersion, has the same sign as r²SCAN+rVV10.", "zero_point_term_to_add_eV": {"r²SCAN+rVV10": -0.03}}, {"quantity": "reaction energy before anything leaves", "definition": "The energy of the path's end less that of the surface before the step. The path's end may not be the adsorbed product's lowest form.", "eV": {"r²SCAN+rVV10": 0.35, "rev-vdW-DF2": 0.29, "RPBE": 0.36}, "agreement": "The slab's 2 methods with dispersion agree on the sign, and span 0.06 eV, or 17% of r²SCAN+rVV10's value. RPBE, without dispersion, has the same sign as r²SCAN+rVV10.", "zero_point_term_to_add_eV": {"r²SCAN+rVV10": 0.01}}, {"quantity": "desorption energy of what leaves", "definition": "The energy of the products apart less that of the path's end. It includes the surface's relaxation afterwards, and no barrier to it was searched for. The path's end may not be the adsorbed product's lowest form.", "eV": {"r²SCAN+rVV10": 3.88, "rev-vdW-DF2": 3.36, "RPBE": 1.55}, "agreement": "The slab's 2 methods with dispersion agree on the sign, and span 0.52 eV, or 13% of r²SCAN+rVV10's value. RPBE, without dispersion, has the same sign as r²SCAN+rVV10.", "zero_point_term_to_add_eV": {"r²SCAN+rVV10": -0.04}}, {"quantity": "reaction energy to the lowest adsorbed product found", "definition": "The energy of the lowest adsorbed product of a separate search, to which no path was calculated, less that of the surface before the step. In it the adatom is on 3 terrace atoms, and has F at 1.87 Å (clear of the terrace), F at 2.03 Å (on 1 terrace atom), F at 2.05 Å (on 1 terrace atom) and O at 2.08 Å (on 3 terrace atoms).", "eV": {"r²SCAN+rVV10": -0.05, "rev-vdW-DF2": -0.04, "RPBE": 0.06}, "agreement": "The slab's 2 methods with dispersion agree on the sign, and span 0.01 eV. RPBE, without dispersion, has the opposite sign to r²SCAN+rVV10."}, {"quantity": "desorption energy from the lowest adsorbed product found", "definition": "The energy of the products apart less that of this adsorbed product. No barrier to it was searched for.", "eV": {"r²SCAN+rVV10": 4.29, "rev-vdW-DF2": 3.7, "RPBE": 1.84}, "agreement": "The slab's 2 methods with dispersion agree on the sign, and span 0.59 eV, or 14% of r²SCAN+rVV10's value. RPBE, without dispersion, has the same sign as r²SCAN+rVV10."}], "rate_constants": {"about": "log₁₀ of rates in s⁻¹ over one saddle at one site, by harmonic transition-state theory. Each takes its method's energies, and r²SCAN+rVV10's quantum vibrations of the atoms that the zero-point terms cover, with those under 50 cm⁻¹ raised to that. The spread is that of the methods with dispersion. It isn't the whole error, since tunnelling, other paths, anharmonic motion and the other atoms' entropy are left out. None is given where a barrier is too low for the theory, or from a molecule that the method binds by under 3kT. They haven't been checked against measurements, and aren't rates of growth or etching.", "tables": [{"of": "From the surface before the step over the saddle. The products lie above this saddle, so the whole step can be far slower.", "rates": [{"celsius": 25, "log10_per_second": {"r²SCAN+rVV10": 3.7, "rev-vdW-DF2": 4.4, "RPBE": 3.8}, "spread_in_decades": 0.7}, {"celsius": 250, "log10_per_second": {"r²SCAN+rVV10": 7.6, "rev-vdW-DF2": 8.0, "RPBE": 7.6}, "spread_in_decades": 0.4}, {"celsius": 600, "log10_per_second": {"r²SCAN+rVV10": 9.7, "rev-vdW-DF2": 9.9, "RPBE": 9.7}, "spread_in_decades": 0.2}]}, {"of": "Backwards from the path's end over the saddle.", "rates": [{"celsius": 25, "log10_per_second": {"r²SCAN+rVV10": 10.1, "rev-vdW-DF2": 9.8, "RPBE": 10.3}, "spread_in_decades": 0.3}, {"celsius": 250, "log10_per_second": {"r²SCAN+rVV10": 11.4, "rev-vdW-DF2": 11.2, "RPBE": 11.5}, "spread_in_decades": 0.2}, {"celsius": 600, "log10_per_second": {"r²SCAN+rVV10": 12.1, "rev-vdW-DF2": 12.0, "RPBE": 12.2}, "spread_in_decades": 0.1}]}]}, "notes": ["Where two minima follow each other on the path, the saddle between them wasn't located. They can differ in conformation or in bonding.", "In the surface after the step the other adsorbed F atoms are in the lowest arrangement that was relaxed for this record, so the energies to the gas include their rearranging."], "states": {"about": "All of these are r²SCAN+rVV10's, unless a key names another method. An atom's number is its place in the cell, and a bonded neighbour is any atom within about 1.3 times the sum of the covalent radii, which at a saddle can be a mere contact. Energies count from the surface before the step, with any arriving gas far away. An imaginary wavenumber is from DFT's curvature along a direction that the optimiser's model gave, so its size is a lower limit. Atoms' moments are Hirshfeld's. Where a molecule has no bound empty level, its LUMO is a state of its box. A d band's centre is taken from 10 eV below the Fermi level to 5 eV above. The dipole is the whole cell's, and is positive where its positive end is on top.", "in_order": [{"state": "the surface before the step", "is": "a minimum", "energy_eV": 0.0, "lengths_Å": {"Mo65–F69": 3.49, "Mo56–F69": 2.3, "Mo60–F69": 2.1}, "bonded_neighbours_Å": {"Mo56": "O66 2.08, F69 2.30, 11 Mo at 2.65 to 3.20", "Mo60": "F69 2.10, F73 2.27, 10 Mo at 2.51 to 3.12", "Mo65": "O66 1.87, F67 1.88, F68 2.01, Mo53 2.44, Mo52 2.77, Mo49 2.85, Mo56 3.10", "F69": "Mo60 2.10, Mo56 2.30, Mo57 2.31"}, "bader_charges_e": {"Mo56": 0.52, "Mo60": 0.44, "Mo65": 1.39, "F69": -0.72}, "work_function_eV": 5.59, "d_band_centres_from_the_fermi_level_eV": {"Mo56": -0.56, "Mo60": -0.52, "Mo65": -0.35}, "dipole_e_Å": -0.5}, {"state": "the path's start", "is": "a minimum", "energy_eV": 0.0, "lengths_Å": {"Mo65–F69": 3.48, "Mo56–F69": 2.28, "Mo60–F69": 2.1}}, {"state": "intermediate 1", "is": "a minimum", "energy_eV": 0.03, "lengths_Å": {"Mo65–F69": 3.52, "Mo56–F69": 2.16, "Mo60–F69": 2.06}, "other_bonds_since_the_reactants": "Mo57–F69 parted"}, {"state": "the saddle", "is": "a saddle", "energy_eV": 0.54, "lengths_Å": {"Mo65–F69": 2.43, "Mo56–F69": 2.12, "Mo60–F69": 2.55}, "angles_deg": {"Mo56–F69–Mo65": 75, "Mo60–F69–Mo65": 136}, "imaginary_wavenumber_per_cm": 177, "bonded_neighbours_Å": {"Mo56": "O66 2.11, F69 2.12, 11 Mo at 2.56 to 3.14", "Mo60": "F73 2.20, F69 2.55, 10 Mo at 2.55 to 3.20", "Mo65": "F67 1.86, F68 2.05, F69 2.43, O66 2.03, Mo53 2.43, Mo56 2.79, Mo52 2.82, Mo49 3.17", "F69": "Mo56 2.12, Mo65 2.43, Mo60 2.55"}, "bader_charges_e": {"Mo56": 0.54, "Mo60": 0.35, "Mo65": 1.39, "F69": -0.73}, "moments_muB": {"cell": 0.29, "Mo56": 0.0, "Mo60": -0.01, "Mo65": 0.39, "F69": 0.0}, "work_function_eV": 5.58, "dipole_e_Å": -0.5, "other_bonds_since_the_reactants": "Mo51–O66 formed, and Mo57–F69 parted"}, {"state": "the path's end", "is": "a minimum", "energy_eV": 0.35, "lengths_Å": {"Mo65–F69": 2.06, "Mo56–F69": 2.19, "Mo60–F69": 3.27}, "bonded_neighbours_Å": {"Mo56": "O66 2.16, F69 2.19, 11 Mo at 2.57 to 3.22", "Mo60": "F73 2.22, 10 Mo at 2.57 to 3.12", "Mo65": "F67 1.87, F69 2.06, F68 2.08, O66 2.09, Mo53 2.47, Mo52 2.77, Mo56 2.81, Mo49 3.09", "F69": "Mo65 2.06, Mo56 2.19"}, "bader_charges_e": {"Mo56": 0.53, "Mo60": 0.24, "Mo65": 1.43, "F69": -0.7}, "moments_muB": {"cell": 0.39, "Mo56": 0.01, "Mo60": -0.01, "Mo65": 0.48, "F69": 0.01}, "work_function_eV": 5.66, "dipole_e_Å": -0.54, "other_bonds_since_the_reactants": "Mo51–O66 formed, and Mo57–F69 parted"}, {"state": "the surface after the step", "is": "a minimum", "bonded_neighbours_Å": {"Mo56": "F74 2.33, F70 2.33, 10 Mo at 2.53 to 3.26", "Mo60": "F74 2.10, 10 Mo at 2.53 to 3.14"}, "bader_charges_e": {"Mo56": 0.35, "Mo60": 0.23}, "work_function_eV": 4.88, "dipole_e_Å": -0.05}, {"state": "the leaving gas", "is": "a molecule of MoOF₃", "lengths_Å": {"Mo65–F69": 1.86}, "bonded_neighbours_Å": {"Mo65": "O66 1.66, F68 1.85, F67 1.86, F69 1.86", "F69": "Mo65 1.86"}, "bader_charges_e": {"Mo65": 2.6, "F69": -0.6}, "moments_muB": {"molecule": 1.0, "Mo65": 0.83}, "homo_lumo_gap_eV": {"r²SCAN+rVV10": 1.34}}]}, "structures": {"about": "Positions in Å of the reacting groups and the atoms that hold them, with the vacuum along +z. The minima and saddles are r²SCAN+rVV10's. The slab is periodic in its plane, so two bonded atoms may be printed a cell apart.", "the path's start": "Mo49 3.56 5.14 12.61; Mo51 5.36 0.07 12.57; Mo52 4.47 2.57 12.57; Mo53 6.29 5.26 12.54; Mo56 7.27 2.64 12.67; Mo57 8.91 5.23 12.65; Mo60 9.92 2.54 12.65; Mo65 5.42 4.23 14.57; O66 5.91 2.46 14.23; F67 5.90 5.08 16.17; F68 3.64 5.17 14.75; F69 8.79 3.47 14.16", "the saddle": "Mo49 3.59 5.13 12.69; Mo51 5.37 0.17 12.66; Mo52 4.39 2.58 12.51; Mo53 6.36 5.16 12.54; Mo56 7.31 2.58 12.58; Mo57 8.98 5.23 12.56; Mo60 9.86 2.56 12.73; Mo65 5.83 3.89 14.55; O66 5.79 1.97 13.91; F67 6.32 4.86 16.07; F68 4.02 4.83 14.76; F69 8.09 3.00 14.51", "the path's end": "Mo49 3.57 5.13 12.68; Mo51 5.37 0.17 12.67; Mo52 4.39 2.58 12.49; Mo53 6.34 5.15 12.56; Mo56 7.36 2.62 12.70; Mo57 8.99 5.21 12.58; Mo60 9.92 2.60 12.62; Mo65 5.68 3.88 14.56; O66 5.70 1.91 13.88; F67 6.02 5.01 16.02; F68 3.83 4.82 14.73; F69 7.57 3.10 14.82"}, "notes_on_the_results": {"doubts": ["The single point of the lowest adsorbed product has a force of 0.18 eV/Å, where the run that made its structure had 0.02. That run had no spin, and the single point has moments.", "The single point of the saddle has a force of 0.18 eV/Å, where the run that made its structure had 0.02. That run had no spin, and the single point has moments.", "The single point of the path's end has a force of 0.27 eV/Å, where the run that made its structure had 0.01. That run had no spin, and the single point has moments."]}, "run_times": ["search for an adatom's site with the learned potential PET-MAD and D3(BJ), 2 runs (77 atoms): 505 to 726 s each on 16 vCPUs (AMD EPYC, Intel Xeon).", "r²SCAN+rVV10 relaxation, with the learned potential PET-MAD choosing the steps, 10 runs (72 to 77 atoms): 142 to 986 s each on 16 vCPUs (AMD EPYC, AMD EPYC 9755, Intel Xeon).", "r²SCAN+rVV10 single point, with a search for lower electronic states, 14 runs (72 to 77 atoms): 673 to 1,996 s each on 16 vCPUs (AMD EPYC, AMD EPYC 9755, Intel Xeon, Intel Xeon 6975P-C).", "r²SCAN+rVV10 relaxations of a molecule in the DFT code, from several shapes and spins (5 atoms): 1,191 s on 8 vCPUs (Intel Xeon).", "starts for a second search with the learned potential PET-MAD and D3(BJ), 2 runs (77 atoms): 187 to 304 s each on 8 vCPUs (AMD EPYC).", "searches for saddles and their ends with a learned potential, and not DFT, 7 runs (77 atoms): 17 to 102 s each on one shared H100.", "single points on a second search's paths with the learned potential PET-MAD and D3(BJ), 2 runs (77 atoms): 90 to 102 s each on 4 vCPUs (AMD EPYC, Intel Xeon).", "search for the step's paths with the learned potential PET-MAD and D3(BJ), 2 runs (77 atoms): 991 to 1,356 s each on 16 vCPUs (AMD EPYC, Intel Xeon).", "r²SCAN+rVV10 search for saddles and their ends in the DFT code, with the learned potential PET-MAD choosing the steps (77 atoms): 10,217 s on 16 vCPUs (AMD EPYC).", "relaxations with the learned potential PET-MAD and D3(BJ) (72 atoms): 613 s on 8 vCPUs (AMD EPYC).", "r²SCAN+rVV10 relaxation, with the learned potential PET-MAD choosing the steps (72 atoms): 953 s on 32 vCPUs (Intel Xeon).", "r²SCAN+rVV10 single point, with a search for lower electronic states (72 atoms): 495 s on 32 vCPUs (Intel Xeon).", "r²SCAN+rVV10 relaxation of a molecule in the DFT code, with the learned potential PET-MAD choosing the steps, 3 runs (5 atoms): 164 to 817 s each on 8 vCPUs (AMD EPYC).", "r²SCAN+rVV10 single point of a molecule in the DFT code, with a search for lower electronic states, 2 runs (5 atoms): 58 to 69 s each on 8 vCPUs (AMD EPYC).", "rev-vdW-DF2 single point of a molecule in the DFT code, with a search for lower electronic states (5 atoms): 48 s on 8 vCPUs (AMD EPYC).", "RPBE single point of a molecule in the DFT code, with a search for lower electronic states (5 atoms): 27 s on 8 vCPUs (AMD EPYC).", "rev-vdW-DF2 single point, with a search for lower electronic states (77 atoms): 647 s on 16 vCPUs (AMD EPYC 9755).", "RPBE single point, with a search for lower electronic states (77 atoms): 801 s on 16 vCPUs (AMD EPYC 9755).", "rev-vdW-DF2 single points on 3 structures in the DFT code, with a search for lower electronic states (77 atoms): 952 s on 32 vCPUs (AMD EPYC 9755).", "RPBE single points on 3 structures in the DFT code, with a search for lower electronic states (77 atoms): 877 s on 32 vCPUs (AMD EPYC 9755).", "r²SCAN+rVV10 force constants by finite differences in the DFT code, 4 runs (72 to 77 atoms): 942 to 5,340 s each on 16 vCPUs (AMD EPYC, AMD EPYC 9755, Intel Xeon).", "r²SCAN+rVV10 force constants by finite differences in the DFT code (5 atoms): 264 s on 8 vCPUs (AMD EPYC).", "search for paths from an adatom's other sides with the learned potential PET-MAD and D3(BJ) (77 atoms): 573 s on 16 vCPUs (Intel Xeon).", "rev-vdW-DF2 single point, with a search for lower electronic states (77 atoms): 153 s on 32 vCPUs (AMD EPYC).", "RPBE single point, with a search for lower electronic states (77 atoms): 501 s on 32 vCPUs (Intel Xeon).", "relaxations with a learned potential, and not DFT (77 atoms): 1 s on one shared H100."]}